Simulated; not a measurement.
{"compound": "C8H20GeN2O2", "formula": "C8H20GeN2O2", "g_per_mol": 248.9, "smiles": "CN(C)CC[O][Ge][O]CCN(C)C", "crystal": "The start is a measured structure (at 110 K, Zemlyansky et al., 2003, doi:10.1021/om020719a; COD 4061839). As it's used here, it's in P2_12_12_1 and is made of molecules, with 8 C8H20GeN2O2 in a primitive cell.", "method": "Plane-wave PAW DFT in VASP 6.6.1, at 520 eV, without spin–orbit coupling. rev-vdW-DF2 relaxed the crystal, with its cell and in its starting symmetry unless a mode at Γ proved clearly unstable, and the free molecule. r²SCAN-D4, r²SCAN+rVV10 and, in all but the dearest crystals, PBE0-D4 are single points on those structures. The compound is taken to stay this crystal and to evaporate whole: melting, other crystal forms, the loss of a ligand and decomposition weren't calculated, so a value doesn't show that it can be sublimed. Each molecule is in a cube that keeps it over 9 Å from its images, with a dipole correction. The crystal's k-mesh is 2×2×1 for its energies, in a primitive cell of 10.2×11.2×20.1 Å, and repeats over at least 10.5 Å for its relaxation. PBE0's exact exchange is cut off at 7 Å in both phases. No larger or smaller molecule was tried in the vapour. Its vibrations weren't calculated, so it has no vapour pressure, and the crystal's stability is untested.", "known_errors": ["In a check against measurements, rev-vdW-DF2 met our marks for enthalpies and temperatures, but missed our mark for changes between like compounds. They're mostly halides, carbonyls, cyclopentadienyls and β-diketonates, with no amide or alkoxide. Some vibrations, single points and gases' shapes were redone after its first scores.", "On 69 measured crystals the enthalpy's mean error was 13% in rev-vdW-DF2, 13% in r²SCAN-D4, 19% in r²SCAN+rVV10 and 11% in PBE0-D4, with biases of +8%, +3%, +17% and +3%. Part of that is the measurements', as two of one compound differ by 13% on average, in the 39 that have several. In rev-vdW-DF2 the change between 92 like pairs was off by 14 kJ/mol (81% of its mean size), with the right sign in 40 of the 53 changes of 10 kJ/mol or more.", "On 29, the kelvins at which a measured pressure is reached were off by 8%, 12%, 8% and 12%, in that order of methods, and the pressures by a mean 1.0, 1.6, 1.0 and 1.7 powers of ten. For the 16 metal-organics, hypothetical packings included, log10 of the calculated pressure over the measured one averaged +1.2, +1.9, +0.1 and +2.4, and 9 M(acac)3's entropies of sublimation were 12 to 20% too high, which r²SCAN+rVV10's high enthalpies offset.", "Hypothetical packings were off by 24% in 25 enthalpies and 15% in 6 temperatures, in rev-vdW-DF2. The worst temperature, ZrBr4's, was off by -44%.", "A second DFT program, our DFT code, repeated 44 early crystals' static energies on the same structures. It differed by a mean 1.5% in r²SCAN+rVV10, but was always lower in rev-vdW-DF2: by 4 to 7% for compounds with carbon, and by up to 18% for halides.", "In small crystals, 680 eV (six tested) or finer grids (five) moved the static energies by 0.6% at most. Another 3 Å on the least vacuum and the mesh's least repeat (eleven) moved them by up to 0.3%, or 2% in SbI3. A larger cell for the vibrations moved six crystals' entropies by up to 1.6%, and their lowest optical modes by up to 7%, but in 39 whose first cell had forces of over 0.04 eV/Å it moved the entropy by up to 6%, and in 17 of those a low mode by 10 to 58%. ", "For a random 30 early molecules of over 35 atoms, a longer search of the gas's shapes, from another seed, gained at most 0.6 kJ/mol (0.3% of the static energy). "], "spin": {"net_unpaired_electrons": "0", "about": "No other spin of the crystal's own molecule was calculated."}, "sublimation": [{"change": "C8H20GeN2O2, crystal → C8H20GeN2O2, gas", "static_energy_kJ_per_mol": {"rev-vdW-DF2": 96.2, "r²SCAN-D4": 90.6, "r²SCAN+rVV10": 102.1, "PBE0-D4": 85.3, "range": "16.8 kJ/mol, 18% of their mean size"}, "enthalpy_at_298_K_kJ_per_mol_guessed_as_2RT_less": {"rev-vdW-DF2": 91.3, "r²SCAN-D4": 85.6, "r²SCAN+rVV10": 97.2, "PBE0-D4": 80.3, "range": "16.9 kJ/mol, 19% of their mean size"}}], "parts_of_the_first_static_energy_kJ_per_mol": {"parting_the_rigid_molecules_in_rev-vdW-DF2": 99.0, "their_relaxing_in_the_gas_in_rev-vdW-DF2": -2.8, "the_D4_term_of_r²SCAN-D4": 53.4, "the_D4_term_of_PBE0-D4": 85.7}, "in_rev-vdW-DF2": {"mean_bonds_Å": {"measured": {"Ge–O": 1.866}, "relaxed_crystal": {"Ge–O": 1.911}, "gas": {"Ge–O": 1.904}}, "crystal": {"density_g_per_cm3": 1.437, "short_contacts_between_molecules_Å": {"Ge···H": 2.94, "H···H": 2.16, "O···H": 2.49}, "space_group": "P2_12_12_1", "hall_symbol": "P 2ac 2ab", "cell_Å_and_degrees": [10.198, 11.213, 20.117, 90.0, 90.0, 90.0], "fractional_sites": "Ge 0.0833 0.6414 0.1547; Ge 0.5853 0.1269 0.1531; O 0.0296 0.7450 0.0843; O 0.1462 0.5120 0.1018; O 0.5304 0.0118 0.0893; O 0.6494 0.2463 0.0931; N 0.2879 0.7294 0.1290; N 0.8827 0.5424 0.1321; N 0.7891 0.0351 0.1316; N 0.3842 0.2231 0.1250; C 0.3979 0.6451 0.1264; C 0.3103 0.8211 0.1799; C 0.7741 0.6244 0.1187; C 0.8533 0.4662 0.1895; C 0.1208 0.8310 0.0621; C 0.0567 0.4220 0.0822; C 0.2606 0.7822 0.0633; C 0.9189 0.4722 0.0729; C 0.8996 0.1183 0.1266; C 0.8112 0.9483 0.1852; C 0.2752 0.1415 0.1114; C 0.3536 0.3027 0.1810; C 0.6227 0.9242 0.0694; C 0.5619 0.3374 0.0737; C 0.7608 0.9761 0.0677; C 0.4230 0.2895 0.0650; H 0.3734 0.5730 0.0915; H 0.4890 0.6905 0.1103; H 0.4136 0.6067 0.1762; H 0.2218 0.8765 0.1850; H 0.3940 0.8794 0.1665; H 0.3291 0.7770 0.2279; H 0.7526 0.6761 0.1639; H 0.8037 0.6864 0.0792; H 0.6843 0.5756 0.1039; H 0.8311 0.5235 0.2326; H 0.9388 0.4107 0.2023; H 0.7690 0.4066 0.1793; H 0.1153 0.9137 0.0927; H 0.0964 0.8579 0.0105; H 0.0544 0.3484 0.1194; H 0.0888 0.3824 0.0344; H 0.3334 0.8525 0.0513; H 0.2695 0.7101 0.0265; H 0.8466 0.3999 0.0639; H 0.9190 0.5330 0.0299; H 0.8759 0.1868 0.0895; H 0.9153 0.1615 0.1752; H 0.9907 0.0710 0.1122; H 0.8950 0.8888 0.1736; H 0.7228 0.8934 0.1921; H 0.8305 0.9967 0.2318; H 0.2500 0.0929 0.1573; H 0.3064 0.0765 0.0737; H 0.1873 0.1902 0.0940; H 0.4406 0.3556 0.1946; H 0.3269 0.2477 0.2243; H 0.2727 0.3648 0.1687; H 0.5973 0.8911 0.0193; H 0.6198 0.8460 0.1035; H 0.5947 0.3766 0.0257; H 0.5612 0.4119 0.1103; H 0.8354 0.9066 0.0570; H 0.7650 0.0449 0.0287; H 0.3525 0.3625 0.0544; H 0.4215 0.2259 0.0233"}, "gas": {"C8H20GeN2O2": {"search": "The learned potential OrbMol-v2 relaxed 40 shaken starts, with any groups turned, and no other isomer tried. DFT relaxed the shape that it has in the crystal's start, and the potential's lowest. They ended within 0.3 kJ/mol.", "dipole_D": 0.04, "structure_Å": "Ge -0.440 -0.025 0.515; O -0.224 1.256 -0.877; O 0.959 -1.215 0.015; N 1.394 1.242 1.389; N -1.531 -1.249 -1.229; C 2.390 0.429 2.093; C 0.835 2.273 2.267; C -2.421 -0.431 -2.057; C -2.260 -2.353 -0.599; C 0.761 2.256 -0.754; C 0.730 -2.172 -0.992; C 1.918 1.791 0.129; C -0.345 -1.703 -1.971; H 2.715 -0.383 1.432; H 3.260 1.041 2.405; H 1.931 -0.012 2.990; H 0.033 2.817 1.751; H 1.612 2.997 2.586; H 0.406 1.794 3.158; H -3.254 -0.062 -1.441; H -1.858 0.431 -2.435; H -2.837 -1.017 -2.901; H -2.663 -3.056 -1.355; H -3.094 -1.944 -0.011; H -1.599 -2.905 0.083; H 0.326 3.197 -0.351; H 1.168 2.507 -1.754; H 0.446 -3.154 -0.553; H 1.664 -2.348 -1.562; H 2.633 2.620 0.318; H 2.449 0.970 -0.377; H -0.605 -2.507 -2.693; H 0.032 -0.831 -2.527"}}}, "run_times": ["r²SCAN single point on a molecule, to choose its spin, in VASP (33 atoms): 51 s on 16 vCPUs (AMD EPYC).", "rev-vdW-DF2 relaxation of a crystal and its cell in VASP (264 atoms): 1,639 s on 32 vCPUs (AMD EPYC).", "single points on a crystal, up to r²SCAN+rVV10, in VASP (264 atoms): 889 s on 32 vCPUs (AMD EPYC).", "single points on a crystal, up to PBE0, in VASP (264 atoms): 7,021 s on 32 vCPUs (AMD EPYC).", "rev-vdW-DF2 single point on a molecule in its crystal's shape, in VASP, 2 runs (33 atoms): 120 to 173 s each on 16 vCPUs (AMD EPYC, Intel Xeon).", "a search of a molecule's shapes, with the learned potential OrbMol-v2 (33 atoms): 119 s on 8 vCPUs (AMD EPYC).", "rev-vdW-DF2 relaxation of a molecule in VASP, 2 runs (33 atoms): 357 to 749 s each on 16 vCPUs (AMD EPYC).", "single points on a molecule, up to r²SCAN+rVV10, in VASP (33 atoms): 200 s on 16 vCPUs (AMD EPYC).", "single points on a molecule, up to PBE0, in VASP (33 atoms): 748 s on 16 vCPUs (AMD EPYC)."]}